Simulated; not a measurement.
{"formula": "Cu2HgI2Cl2", "space_group": "P2", "property": "band gap", "method": {"name": "HSE06, without phonons or spin–orbit coupling, but for the values that name the coupling", "program": "dft", "known_error": "In our tests on 80 compounds of Cu or Ag, HSE06 missed the measured gap by 0.35 eV on average, and was usually too narrow."}, "notes": ["The change that spin–orbit coupling makes to the gap is from HSE06 made self-consistent with it.", "The remaining notes are on the crystal's structure and ground state.", "r²SCAN binds monovalent Cu in halides too weakly against divalent Cu and the metal, by 0.3 to 0.5 eV for each Cu atom in our tests against measurement. So it makes the real CuCl, CuBr and CuI unstable, and halides with less Cu too stable."], "structure": {"cell": {"a": 5.84, "b": 5.281, "c": 6.29, "beta": 95.84}, "sites": [["Cu", "1a", 0, 0, 0], ["Cu", "1c", 0.5, 0.6031, 0], ["Hg", "1b", 0, 0.4696, 0.5], ["I", "2e", 0.2959, 0.2788, 0.2328], ["Cl", "2e", 0.2284, 0.8084, 0.7733]], "relaxed_in": "r²SCAN+rVV10", "starting_structure": "a calculated one from the Open Quantum Materials Database"}, "values": {"band_gap_eV": 1.5, "gap_type": "direct", "valence_top_at": "Γ", "conduction_bottom_at": "Γ", "least_direct_gap_eV": 1.5, "band_gap_with_spin_orbit_eV": 1.4, "least_direct_gap_with_spin_orbit_eV": 1.4}, "ground_state": {"method": "r²SCAN+rVV10", "program": "dft", "energy_above_hull_meV_per_atom": 41, "band_gap_eV": 0.51, "band_gap_with_spin_orbit_eV": 0.47, "magnetic_order": "none"}, "notes_on_the_results": {"notes": ["The coupling changes the ground state's gap by at most a third, and on average narrows its direct gaps by under a third of the least one, so the bands are taken not to be inverted by it."]}, "run_times": {"this_property": ["HSE06 single point with band energies, 2 runs (7 atoms): 23 s (54 k-points, bands at 8 k-points) and 40 s (80 k-points, bands at 6 k-points) on 16 vCPUs (Intel Xeon).", "HSE06+SOC single point with band energies (7 atoms, 54 k-points, bands at 3 k-points): 4.5 min on 16 vCPUs (Intel Xeon).", "Together these used 89 vCPU-minutes."]}}